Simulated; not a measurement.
{"material": "MoSi₂ on diamond(111)", "family": "contacts to diamond", "design": {"semiconductor": "diamond", "face": "(111)", "contact": "MoSi2", "termination": null}, "name": "MoSi₂ on diamond(111)", "semiconductor": "diamond", "semiconductor_face": "(111)", "contact": "MoSi2", "contact_structure": "MoSi₂ type", "contact_space_group": "I4/mmm", "spin": "none, so any magnetic order is left out", "terminating_element": null, "segregated_element": null, "method": "Periodic cells of alternating semiconductor and contact, each with two interfaces and its own orientation of the contact, which takes the strain. The learned potential PET-MAD chose each cell's endings and arrangement. Our DFT code then relaxed all but the semiconductor's middle in r²SCAN (PAW, 480 eV). A barrier joins r²SCAN's Fermi level to the bulk's HSE06 band edges through the electrostatic potential in that middle, with spin–orbit coupling in the valence edge. It and the interface energy are means of the cell's two interfaces. The interface energy is against the bulk semiconductor and the strained contact, whose strain energy is the learned potential's, at the chemical potentials given, which are in the middle of any range that is left free, and against the pure element for any added atoms. That with no reservoir has each cell at the potentials that favour it least, of those that the two crystals allow. A relaxation has settled once its forces are under 0.12 eV/Å and the next step promises under 0.03 eV, or once they are under 0.35 eV/Å and two steps have gained under 0.03 eV.", "check_against_measurements": {"summary": "This method failed its comparison with measurements on such contacts. Against published hole barriers of 38 contacts on bare or terminated diamond, it was 0.62 eV off (root mean square), and 0.31 eV too high on average. The difference between two contacts or terminations was 0.66 eV off, which ties with the 0.67 eV of predicting none. Compounds and interface energies are unchecked. That comparison came before terminated faces were made to keep their order, and a rerun of most of those cases was no better. The calculated gap is 5.30 eV, against a measured 5.47 (as quoted by Baumann and Nemanich, Journal of Applied Physics 83, 2072, 1998). So these values are this method's, and aren't known to be a real contact's.", "properties": {}}, "notes": ["every interface is clean and at 0 K; the search lets the outer 3 to 4 Å of each crystal mix, which for a reactive metal can take up most or all of the contact, as that may be only 11 Å thick", "the search is short and can miss the lowest arrangement, and the barriers have no image lowering or band bending", "the k-mesh is shifted to leave out the zone's centre, so states at a band's very edge aren't sampled; a negative barrier means that the Fermi level lies in the band, and its size is rough", "VASP supplied the band edges' small steps from the k-mesh to the true extrema, and the spin–orbit shift"], "electron_barrier_eV": 4.28, "hole_barrier_eV": 1.02, "hse06_band_gap_eV": 5.3, "interface_energy_J_per_m2": 3.71, "interface_energy_with_no_reservoir_J_per_m2": 3.71, "values_are": "means over the cells", "cells_without_a_result": 0, "barrier_standard_error_eV": 0.38, "barrier_standard_error_is": "from these cells' scatter", "chemical_potentials_against_the_elements_eV": {"C": 0.0, "Mo": -0.71, "Si": -0.35}, "cells": [{"contact_face": "(110)", "contact_strains_percent": [-3.4, -3.7], "area_angstrom2": 32.9, "formula": "C132Mo12Si24", "electron_barrier_eV": 4.66, "hole_barrier_eV": 0.64, "interface_energy_J_per_m2": 3.93, "k_mesh": [6, 4, 1], "largest_force_eV_per_angstrom": 0.286, "relaxation_settled": true, "thickest_mixed_layer_angstrom": 0.0, "contact_atoms": 36, "contact_atoms_over_3.6_angstrom_from_the_semiconductors": 24, "structure_from_the_learned_potential": {"lattice_angstrom": [[0.0, 4.361, 0.0], [-7.553, 0.0, 0.0], [-1.899, 0.37, 36.804]], "species": ["Si", "Si", "Si", "Si", "Mo", "Mo", "Mo", "Mo", "Si", "Si", "Si", "Si", "C", "C", "C", "C", "C", "C", "C", "C", "C", "C", "C", "C", "C", "C", "C", "C", "C", "C", "C", "C", "C", "C", "C", "C", "C", "C", "C", "C", "C", "C", "C", "C", "C", "C", "C", "C", "C", "C", "C", "C", "C", "C", "C", "C", "C", "C", "C", "C", "C", "C", "C", "C", "C", "C", "C", "C", "C", "C", "C", "C", "C", "C", "C", "C", "C", "C", "C", "C", "C", "C", "C", "C", "C", "C", "C", "C", "C", "C", "C", "C", "C", "C", "C", "C", "C", "C", "C", "C", "C", "C", "C", "C", "C", "C", "C", "C", "C", "C", "C", "C", "C", "C", "C", "C", "C", "C", "C", "C", "C", "C", "C", "C", "C", "C", "C", "C", "C", "C", "C", "C", "C", "C", "C", "C", "C", "C", "C", "C", "C", "C", "C", "C", "Si", "Si", "Si", "Si", "Mo", "Mo", "Mo", "Mo", "Si", "Si", "Si", "Si", "Si", "Si", "Mo", "Mo", "Si", "Si", "Si", "Si", "Mo", "Mo", "Si", "Si"], "cartesian_positions_angstrom": [[-0.633, 1.096, -14.973], [-4.41, 3.278, -14.973], [-3.138, 1.071, -14.976], [-6.914, 3.253, -14.976], [-1.884, 3.264, -14.973], [-5.662, 1.086, -14.972], [-7.549, 4.352, -12.87], [-3.772, 2.171, -12.87], [-1.247, 2.165, -12.495], [-5.023, 4.346, -12.494], [-2.514, -0.001, -12.492], [-6.291, 2.18, -12.492], [-7.548, 4.367, -10.563], [-3.781, 2.176, -10.564], [-1.261, 2.18, -10.523], [-6.291, 2.178, -10.521], [-2.52, -0.007, -10.519], [-5.042, 0.004, -10.52], [-1.26, 0.722, -10.046], [-5.034, 2.906, -10.038], [-3.78, 0.725, -10.044], [-0.001, 2.909, -10.046], [-2.52, 2.9, -10.045], [-6.291, 0.732, -10.037], [-1.26, 0.731, -8.482], [-3.775, 0.726, -8.479], [-7.558, 2.914, -8.476], [-5.034, 2.908, -8.471], [-2.522, 2.909, -8.482], [-6.297, 0.73, -8.476], [-7.556, 1.457, -7.967], [-1.266, 3.64, -7.971], [-5.035, 1.453, -7.967], [-3.775, 3.634, -7.966], [-2.518, 1.456, -7.97], [-6.295, 3.635, -7.971], [-7.558, 1.457, -6.424], [-2.515, 1.46, -6.427], [-1.266, 3.643, -6.427], [-5.03, 1.453, -6.421], [-3.773, 3.636, -6.423], [-6.297, 3.636, -6.428], [-3.772, 2.183, -5.909], [-6.294, 2.182, -5.918], [-0.002, 0.001, -5.911], [-5.036, 4.357, -5.912], [-1.259, 2.191, -5.909], [-2.521, 0.01, -5.903], [-6.299, 2.176, -4.372], [0.005, 4.355, -4.367], [-3.777, 2.177, -4.367], [-5.034, -0.01, -4.371], [-1.265, 2.176, -4.365], [-2.517, -0.001, -4.361], [-3.781, 0.721, -3.854], [-5.038, 2.9, -3.85], [-1.255, 0.719, -3.85], [-2.521, 2.908, -3.848], [-6.287, 0.72, -3.853], [-7.557, 2.902, -3.847], [-3.777, 0.727, -2.313], [-5.036, 2.907, -2.313], [-1.259, 0.727, -2.313], [-2.518, 2.907, -2.313], [-6.294, 0.727, -2.313], [-7.553, 2.907, -2.313], [-2.518, 1.454, -1.799], [-3.777, 3.634, -1.799], [0.0, 1.454, -1.799], [-1.259, 3.634, -1.799], [-5.036, 1.454, -1.799], [-6.294, 3.634, -1.799], [-2.518, 1.454, -0.257], [-3.777, 3.634, -0.257], [0.0, 1.454, -0.257], [-1.259, 3.634, -0.257], [-5.036, 1.454, -0.257], [-6.294, 3.634, -0.257], [-1.259, 2.18, 0.257], [-2.518, 4.361, 0.257], [-6.294, 2.18, 0.257], [0.0, 4.361, 0.257], [-3.777, 2.18, 0.257], [-5.036, 4.361, 0.257], [-1.259, 2.18, 1.799], [-2.518, 4.361, 1.799], [-6.294, 2.18, 1.799], [0.0, 4.361, 1.799], [-3.777, 2.18, 1.799], [-5.036, 4.361, 1.799], [0.0, 2.907, 2.313], [-1.259, 0.727, 2.313], [-5.036, 2.907, 2.313], [-6.294, 0.727, 2.313], [-2.518, 2.907, 2.313], [-3.777, 0.727, 2.313], [0.004, 2.916, 3.854], [-1.264, 0.728, 3.853], [-5.031, 2.916, 3.851], [-6.3, 0.724, 3.849], [-2.516, 2.91, 3.856], [-3.781, 0.731, 3.846], [-5.041, 1.457, 4.357], [-1.257, 3.636, 4.369], [-6.288, 3.636, 4.372], [-7.554, 1.457, 4.359], [-3.772, 3.642, 4.36], [-2.524, 1.452, 4.367], [-5.042, 1.461, 5.903], [-1.262, 3.633, 5.907], [-6.299, 3.64, 5.91], [-3.779, 3.641, 5.899], [-2.526, 1.46, 5.911], [-0.012, 1.458, 5.908], [-0.006, 4.361, 6.421], [-3.785, 2.191, 6.418], [-1.268, 2.186, 6.424], [-6.302, 2.187, 6.416], [-5.038, 4.364, 6.419], [-2.518, 4.361, 6.418], [-0.007, 4.37, 7.966], [-3.784, 2.189, 7.959], [-1.266, 2.186, 7.962], [-5.037, 4.372, 7.963], [-6.304, 2.183, 7.959], [-2.521, 4.368, 7.964], [-0.008, 2.912, 8.469], [-6.298, 0.731, 8.466], [-1.262, 0.735, 8.469], [-2.524, 2.914, 8.476], [-5.044, 2.917, 8.462], [-3.779, 0.735, 8.466], [-1.271, 0.729, 10.03], [-0.007, 2.903, 10.035], [-6.306, 0.727, 10.031], [-5.047, 2.906, 10.026], [-2.534, 2.911, 10.043], [-3.787, 0.731, 10.03], [-1.268, 3.636, 10.504], [-2.526, 1.451, 10.52], [-6.301, 3.629, 10.507], [-5.05, 1.458, 10.51], [-3.796, 3.638, 10.554], [-0.011, 1.45, 10.559], [-2.529, 1.474, 12.486], [-1.263, 3.639, 12.481], [-6.305, 3.653, 12.479], [-5.039, 1.459, 12.483], [-3.781, 3.651, 12.861], [-7.558, 1.47, 12.863], [-1.894, 0.367, 14.97], [-5.671, 2.55, 14.97], [-3.147, 2.535, 14.967], [-6.924, 0.356, 14.968], [-0.644, 2.561, 14.972], [-4.42, 0.381, 14.971], [-5.046, 1.456, 17.235], [-1.269, 3.636, 17.235], [-3.786, 3.634, 17.275], [-7.562, 1.454, 17.275], [-6.302, 3.632, 17.235], [-2.525, 1.452, 17.234], [-6.934, 0.365, 19.564], [-3.157, 2.545, 19.563], [-5.675, 2.543, 19.526], [-1.898, 0.362, 19.526], [-0.637, 2.541, 19.565], [-4.414, 0.36, 19.565]]}, "structure_relaxed_in_r2scan": {"lattice_angstrom": [[0.0, 4.361, 0.0], [-7.553, 0.0, 0.0], [-1.891, 0.389, 36.836]], "species": ["Si", "Si", "Si", "Si", "Mo", "Mo", "Mo", "Mo", "Si", "Si", "Si", "Si", "C", "C", "C", "C", "C", "C", "C", "C", "C", "C", "C", "C", "C", "C", "C", "C", "C", "C", "C", "C", "C", "C", "C", "C", "C", "C", "C", "C", "C", "C", "C", "C", "C", "C", "C", "C", "C", "C", "C", "C", "C", "C", "C", "C", "C", "C", "C", "C", "C", "C", "C", "C", "C", "C", "C", "C", "C", "C", "C", "C", "C", "C", "C", "C", "C", "C", "C", "C", "C", "C", "C", "C", "C", "C", "C", "C", "C", "C", "C", "C", "C", "C", "C", "C", "C", "C", "C", "C", "C", "C", "C", "C", "C", "C", "C", "C", "C", "C", "C", "C", "C", "C", "C", "C", "C", "C", "C", "C", "C", "C", "C", "C", "C", "C", "C", "C", "C", "C", "C", "C", "C", "C", "C", "C", "C", "C", "C", "C", "C", "C", "C", "C", "Si", "Si", "Si", "Si", "Mo", "Mo", "Mo", "Mo", "Si", "Si", "Si", "Si", "Si", "Si", "Mo", "Mo", "Si", "Si", "Si", "Si", "Mo", "Mo", "Si", "Si"], "cartesian_positions_angstrom": [[-0.64, 1.098, -14.971], [-4.416, 3.279, -14.973], [-3.134, 1.062, -14.971], [-6.91, 3.243, -14.97], [-1.888, 3.258, -14.99], [-5.665, 1.079, -14.99], [-7.571, 4.342, -12.847], [-3.795, 2.162, -12.851], [-1.277, 2.145, -12.527], [-5.053, 4.326, -12.53], [-2.546, -0.006, -12.525], [-6.322, 2.173, -12.523], [-7.564, 4.356, -10.564], [-3.789, 2.171, -10.574], [-1.28, 2.178, -10.503], [-6.299, 2.165, -10.504], [-2.528, -0.014, -10.508], [-5.05, -0.001, -10.509], [-1.272, 0.717, -10.049], [-5.042, 2.902, -10.053], [-3.788, 0.721, -10.057], [-0.011, 2.898, -10.052], [-2.535, 2.901, -10.048], [-6.302, 0.718, -10.045], [-1.262, 0.721, -8.474], [-3.775, 0.723, -8.481], [-7.55, 2.898, -8.472], [-5.033, 2.911, -8.479], [-2.518, 2.902, -8.476], [-6.29, 0.725, -8.472], [-7.556, 1.445, -7.97], [-1.259, 3.628, -7.971], [-5.031, 1.457, -7.974], [-3.776, 3.634, -7.972], [-2.517, 1.447, -7.968], [-6.291, 3.629, -7.973], [-7.553, 1.45, -6.422], [-2.518, 1.45, -6.422], [-1.259, 3.63, -6.423], [-5.032, 1.454, -6.425], [-3.775, 3.634, -6.425], [-6.295, 3.632, -6.424], [-3.776, 2.181, -5.909], [-6.294, 2.177, -5.911], [-0.001, -0.004, -5.908], [-5.035, 4.361, -5.913], [-1.26, 2.176, -5.907], [-2.517, -0.002, -5.907], [-6.294, 2.184, -4.369], [0.002, 4.362, -4.368], [-3.777, 2.185, -4.367], [-5.034, 0.003, -4.371], [-1.258, 2.181, -4.365], [-2.518, 0.003, -4.366], [-3.777, 0.73, -3.856], [-5.036, 2.912, -3.854], [-1.257, 0.726, -3.856], [-2.517, 2.911, -3.854], [-6.293, 0.729, -3.856], [-7.553, 2.91, -3.853], [-3.777, 0.727, -2.313], [-5.036, 2.907, -2.313], [-1.259, 0.727, -2.313], [-2.518, 2.907, -2.313], [-6.294, 0.727, -2.313], [-7.553, 2.907, -2.313], [-2.518, 1.454, -1.799], [-3.777, 3.634, -1.799], [0.0, 1.454, -1.799], [-1.259, 3.634, -1.799], [-5.036, 1.454, -1.799], [-6.294, 3.634, -1.799], [-2.518, 1.454, -0.257], [-3.777, 3.634, -0.257], [0.0, 1.454, -0.257], [-1.259, 3.634, -0.257], [-5.036, 1.454, -0.257], [-6.294, 3.634, -0.257], [-1.259, 2.18, 0.257], [-2.518, 4.361, 0.257], [-6.294, 2.18, 0.257], [0.0, 4.361, 0.257], [-3.777, 2.18, 0.257], [-5.036, 4.361, 0.257], [-1.259, 2.18, 1.799], [-2.518, 4.361, 1.799], [-6.294, 2.18, 1.799], [0.0, 4.361, 1.799], [-3.777, 2.18, 1.799], [-5.036, 4.361, 1.799], [0.0, 2.907, 2.313], [-1.259, 0.727, 2.313], [-5.036, 2.907, 2.313], [-6.294, 0.727, 2.313], [-2.518, 2.907, 2.313], [-3.777, 0.727, 2.313], [0.0, 2.911, 3.858], [-1.261, 0.727, 3.853], [-5.037, 2.909, 3.857], [-6.295, 0.725, 3.853], [-2.52, 2.911, 3.856], [-3.78, 0.728, 3.851], [-5.038, 1.454, 4.369], [-1.261, 3.636, 4.371], [-6.294, 3.636, 4.373], [-7.554, 1.454, 4.37], [-3.779, 3.638, 4.37], [-2.522, 1.454, 4.37], [-5.034, 1.459, 5.911], [-1.254, 3.635, 5.911], [-6.29, 3.636, 5.913], [-3.775, 3.637, 5.908], [-2.515, 1.456, 5.912], [0.004, 1.455, 5.912], [0.004, 4.364, 6.426], [-3.774, 2.186, 6.422], [-1.255, 2.181, 6.424], [-6.294, 2.183, 6.424], [-5.032, 4.365, 6.422], [-2.516, 4.361, 6.423], [-0.002, 4.358, 7.974], [-3.774, 2.177, 7.968], [-1.258, 2.18, 7.971], [-5.035, 4.363, 7.97], [-6.298, 2.18, 7.971], [-2.516, 4.357, 7.972], [-0.003, 2.909, 8.483], [-6.294, 0.724, 8.476], [-1.261, 0.726, 8.481], [-2.517, 2.903, 8.478], [-5.035, 2.906, 8.472], [-3.775, 0.728, 8.475], [-1.246, 0.732, 10.052], [0.007, 2.914, 10.059], [-6.29, 0.733, 10.054], [-5.022, 2.921, 10.047], [-2.503, 2.914, 10.055], [-3.759, 0.734, 10.053], [-1.25, 3.649, 10.513], [-2.496, 1.457, 10.515], [-6.281, 3.633, 10.505], [-5.027, 1.47, 10.5], [-3.76, 3.641, 10.57], [0.007, 1.462, 10.576], [-2.481, 1.495, 12.532], [-1.212, 3.646, 12.529], [-6.257, 3.674, 12.525], [-4.99, 1.466, 12.522], [-3.741, 3.658, 12.85], [-7.518, 1.476, 12.852], [-1.873, 0.378, 14.99], [-5.65, 2.56, 14.988], [-3.122, 2.54, 14.972], [-6.898, 0.36, 14.973], [-0.628, 2.576, 14.97], [-4.404, 0.396, 14.97], [-5.03, 1.472, 17.26], [-1.253, 3.652, 17.262], [-3.77, 3.65, 17.292], [-7.546, 1.47, 17.292], [-6.286, 3.648, 17.258], [-2.509, 1.468, 17.258], [-6.922, 0.383, 19.576], [-3.145, 2.564, 19.576], [-5.661, 2.562, 19.543], [-1.884, 0.381, 19.543], [-0.624, 2.559, 19.575], [-4.4, 0.379, 19.574]]}}, {"contact_face": "(001)", "contact_strains_percent": [0.1, -3.7], "area_angstrom2": 49.4, "formula": "C180Mo20Si40", "electron_barrier_eV": 3.89, "hole_barrier_eV": 1.4, "interface_energy_J_per_m2": 3.49, "k_mesh": [6, 2, 1], "largest_force_eV_per_angstrom": 0.271, "relaxation_settled": true, "thickest_mixed_layer_angstrom": 0.0, "contact_atoms": 60, "contact_atoms_over_3.6_angstrom_from_the_semiconductors": 40, "structure_from_the_learned_potential": {"lattice_angstrom": [[0.0, 4.361, 0.0], [-11.33, -2.18, 0.0], [1.751, -1.404, 36.873]], "species": ["Si", "Si", "Si", "Si", "Si", "Mo", "Mo", "Mo", "Mo", "Mo", "Si", "Si", "Si", "Si", "Si", "C", "C", "C", "C", "C", "C", "C", "C", "C", "C", "C", "C", "C", "C", "C", "C", "C", "C", "C", "C", "C", "C", "C", "C", "C", "C", "C", "C", "C", "C", "C", "C", "C", "C", "C", "C", "C", "C", "C", "C", "C", "C", "C", "C", "C", "C", "C", "C", "C", "C", "C", "C", "C", "C", "C", "C", "C", "C", "C", "C", "C", "C", "C", "C", "C", "C", "C", "C", "C", "C", "C", "C", "C", "C", "C", "C", "C", "C", "C", "C", "C", "C", "C", "C", "C", "C", "C", "C", "C", "C", "C", "C", "C", "C", "C", "C", "C", "C", "C", "C", "C", "C", "C", "C", "C", "C", "C", "C", "C", "C", "C", "C", "C", "C", "C", "C", "C", "C", "C", "C", "C", "C", "C", "C", "C", "C", "C", "C", "C", "C", "C", "C", "C", "C", "C", "C", "C", "C", "C", "C", "C", "C", "C", "C", "C", "C", "C", "C", "C", "C", "C", "C", "C", "C", "C", "C", "C", "C", "C", "C", "C", "C", "C", "C", "C", "C", "C", "C", "C", "C", "C", "C", "C", "C", "C", "C", "C", "C", "C", "C", "Si", "Si", "Si", "Si", "Si", "Mo", "Mo", "Mo", "Mo", "Mo", "Si", "Si", "Si", "Si", "Si", "Si", "Si", "Si", "Si", "Si", "Mo", "Mo", "Mo", "Mo", "Mo", "Si", "Si", "Si", "Si", "Si", "Si", "Si", "Si", "Si", "Si", "Mo", "Mo", "Mo", "Mo", "Mo", "Si", "Si", "Si", "Si", "Si"], "cartesian_positions_angstrom": [[-4.776, -0.024, -14.938], [-0.256, -0.024, -14.937], [-7.047, 2.154, -14.889], [-9.318, -0.026, -14.889], [-2.517, 2.155, -14.852], [-4.77, 2.157, -13.74], [-0.268, 2.157, -13.736], [-9.265, 2.153, -13.533], [-7.102, -0.03, -13.529], [-2.517, -0.029, -13.452], [-4.84, -0.01, -12.415], [-0.191, -0.009, -12.413], [-9.502, -0.028, -12.343], [-6.859, 2.15, -12.342], [-2.521, 2.148, -12.149], [-8.821, 2.181, -10.534], [-7.536, -0.0, -10.538], [-5.004, 0.01, -10.538], [-0.02, 0.01, -10.536], [-10.031, -0.005, -10.53], [-6.318, 2.174, -10.527], [-2.509, -0.007, -10.517], [-3.73, 2.17, -10.491], [-1.29, 2.174, -10.493], [-0.001, 2.9, -10.079], [-5.017, 2.901, -10.077], [-6.288, 0.719, -10.053], [-10.068, -1.459, -10.052], [-8.789, 0.737, -10.049], [-7.563, 2.915, -10.051], [-1.272, 0.73, -10.033], [-3.75, 0.724, -10.032], [-2.51, 2.921, -9.971], [-0.001, 2.905, -8.49], [-5.034, 2.904, -8.488], [-6.29, 0.726, -8.481], [-10.07, -1.454, -8.48], [-8.796, 0.734, -8.472], [-7.561, -1.444, -8.473], [-1.264, 0.733, -8.464], [-3.769, 0.726, -8.463], [-2.516, 2.919, -8.433], [-10.067, 1.453, -7.978], [-7.547, 1.459, -7.967], [-5.032, 1.455, -7.968], [0.001, 1.456, -7.971], [-6.293, -0.724, -7.972], [-8.812, -0.722, -7.968], [-2.518, 1.456, -7.947], [-1.254, 3.641, -7.954], [-3.78, 3.636, -7.953], [-7.547, 1.457, -6.422], [-10.07, 1.459, -6.426], [-11.327, -0.724, -6.422], [-5.034, 1.457, -6.419], [-8.814, -0.725, -6.425], [-2.514, 1.455, -6.41], [-6.292, -0.724, -6.422], [-1.253, 3.636, -6.413], [-3.778, 3.637, -6.413], [-10.068, 0.006, -5.911], [0.004, 0.004, -5.906], [-8.808, 2.183, -5.911], [-6.291, 2.185, -5.907], [-1.254, 2.182, -5.901], [-7.553, 0.001, -5.912], [-5.035, 0.004, -5.906], [-3.775, 2.182, -5.903], [-2.514, 0.002, -5.9], [-10.072, 0.001, -4.368], [-1.26, 2.18, -4.363], [-11.329, 2.184, -4.366], [-8.813, 2.179, -4.369], [-2.521, -0.0, -4.363], [-7.55, 0.0, -4.369], [-6.294, 2.186, -4.366], [-5.038, 0.002, -4.365], [-3.779, 2.179, -4.364], [-5.035, 2.91, -3.851], [-2.52, 2.908, -3.85], [-3.779, 0.726, -3.849], [-0.001, 2.91, -3.853], [-1.26, 0.726, -3.851], [-8.811, 0.725, -3.854], [-10.069, -1.453, -3.853], [-6.294, 0.732, -3.853], [-7.556, -1.453, -3.853], [-5.036, 2.907, -2.313], [-2.518, 2.907, -2.313], [-3.777, 0.727, -2.313], [0.0, 2.907, -2.313], [-1.259, 0.727, -2.313], [-8.812, 0.727, -2.313], [-10.071, -1.454, -2.313], [-6.294, 0.727, -2.313], [-7.553, -1.454, -2.313], [-3.777, -0.727, -1.799], [-1.259, 3.634, -1.799], [-2.518, 1.454, -1.799], [-10.071, 1.454, -1.799], [0.0, 1.454, -1.799], [-7.553, 1.454, -1.799], [-8.812, -0.727, -1.799], [-5.036, 1.454, -1.799], [-6.294, -0.727, -1.799], [-3.777, -0.727, -0.257], [-1.259, 3.634, -0.257], [-2.518, 1.454, -0.257], [-10.071, 1.454, -0.257], [0.0, 1.454, -0.257], [-7.553, 1.454, -0.257], [-8.812, -0.727, -0.257], [-5.036, 1.454, -0.257], [-6.294, -0.727, -0.257], [-2.518, 0.0, 0.257], [0.0, 4.361, 0.257], [-1.259, 2.18, 0.257], [-8.812, 2.18, 0.257], [-10.071, 0.0, 0.257], [-6.294, 2.18, 0.257], [-7.553, 0.0, 0.257], [-3.777, 2.18, 0.257], [-5.036, 0.0, 0.257], [-2.518, 0.0, 1.799], [0.0, 4.361, 1.799], [-1.259, 2.18, 1.799], [-8.812, 2.18, 1.799], [-10.071, 0.0, 1.799], [-6.294, 2.18, 1.799], [-7.553, 0.0, 1.799], [-3.777, 2.18, 1.799], [-5.036, 0.0, 1.799], [-1.259, 0.727, 2.313], [-10.071, -1.454, 2.313], [0.0, 2.907, 2.313], [-7.553, -1.454, 2.313], [-8.812, 0.727, 2.313], [-5.036, 2.907, 2.313], [-6.294, 0.727, 2.313], [-2.518, 2.907, 2.313], [-3.777, 0.727, 2.313], [-1.263, 0.725, 3.858], [-10.074, -1.457, 3.854], [0.002, 2.907, 3.852], [-7.551, -1.453, 3.85], [-8.811, 0.728, 3.847], [-5.028, 2.908, 3.851], [-6.292, 0.727, 3.847], [-2.518, 2.905, 3.86], [-3.777, 0.727, 3.856], [-8.816, -0.725, 4.358], [-6.285, -0.726, 4.359], [-7.551, 1.451, 4.356], [-10.068, 1.449, 4.367], [-11.332, -0.727, 4.369], [-2.52, 1.452, 4.372], [-5.038, 1.454, 4.367], [-1.255, 3.631, 4.366], [-3.775, 3.637, 4.37], [-8.822, -0.723, 5.896], [-6.303, -0.724, 5.898], [-7.562, 1.453, 5.892], [-3.778, -0.725, 5.918], [-2.524, 1.455, 5.913], [-1.262, 3.634, 5.909], [-10.076, 1.455, 5.915], [-11.334, -0.727, 5.919], [-5.042, 1.455, 5.918], [-7.563, -0.008, 6.381], [-8.813, 2.188, 6.405], [-1.271, 2.175, 6.415], [-6.309, 2.184, 6.409], [-2.509, -0.002, 6.416], [-3.78, 2.184, 6.428], [-0.004, 0.004, 6.428], [-10.074, 0.005, 6.43], [-5.043, 0.002, 6.427], [-7.555, -0.015, 7.917], [-8.801, 2.183, 7.974], [-6.321, 2.188, 7.981], [-3.779, 2.189, 8.002], [-1.29, 2.166, 7.994], [-0.001, 0.005, 8.001], [-2.503, -0.002, 7.993], [-10.066, 0.007, 8.02], [-5.049, 0.003, 8.018], [-8.775, 0.736, 8.428], [-6.334, 0.738, 8.426], [-7.564, 2.915, 8.465], [-0.044, 2.908, 8.465], [-2.535, 2.914, 8.486], [-3.751, 0.732, 8.469], [-1.247, 0.721, 8.489], [-10.051, -1.462, 8.481], [-5.063, 2.897, 8.483], [-7.571, 0.758, 10.085], [-0.573, 2.932, 10.279], [-3.212, 0.755, 10.282], [-5.235, 2.916, 10.353], [-9.885, -1.445, 10.354], [-7.561, -1.424, 11.385], [-0.815, 0.754, 11.468], [-2.978, 2.935, 11.472], [-5.309, 0.749, 11.675], [-9.814, 0.749, 11.68], [-7.559, 0.752, 12.789], [-3.032, 0.752, 12.829], [-0.76, 2.931, 12.829], [-5.3, 2.93, 12.875], [-9.818, -1.431, 12.876], [-9.827, 0.751, 14.17], [-7.56, -1.429, 14.139], [-3.029, 2.932, 14.132], [-0.764, 0.752, 14.132], [-5.295, 0.751, 14.17], [-0.771, 2.932, 15.445], [-9.827, -1.429, 15.461], [-5.297, 2.932, 15.462], [-3.025, 0.752, 15.447], [-7.561, 0.751, 15.462], [-9.827, 0.752, 16.745], [-7.56, -1.429, 16.746], [-3.029, 2.932, 16.736], [-0.764, 0.752, 16.739], [-5.296, 0.752, 16.749], [-0.765, 2.932, 18.067], [-9.828, -1.429, 18.068], [-5.296, 2.932, 18.077], [-3.03, 0.751, 18.064], [-7.562, 0.752, 18.074], [-3.031, 2.932, 19.349], [-0.766, 0.752, 19.35], [-7.557, -1.429, 19.367], [-5.303, 0.752, 19.365], [-9.83, 0.752, 19.35], [-0.764, 2.932, 20.673], [-9.829, -1.428, 20.643], [-5.298, 2.932, 20.68], [-3.031, 0.752, 20.642], [-7.562, 0.751, 20.68]]}, "structure_relaxed_in_r2scan": {"lattice_angstrom": [[0.0, 4.361, 0.0], [-11.33, -2.18, 0.0], [1.762, -1.39, 37.013]], "species": ["Si", "Si", "Si", "Si", "Si", "Mo", "Mo", "Mo", "Mo", "Mo", "Si", "Si", "Si", "Si", "Si", "C", "C", "C", "C", "C", "C", "C", "C", "C", "C", "C", "C", "C", "C", "C", "C", "C", "C", "C", "C", "C", "C", "C", "C", "C", "C", "C", "C", "C", "C", "C", "C", "C", "C", "C", "C", "C", "C", "C", "C", "C", "C", "C", "C", "C", "C", "C", "C", "C", "C", "C", "C", "C", "C", "C", "C", "C", "C", "C", "C", "C", "C", "C", "C", "C", "C", "C", "C", "C", "C", "C", "C", "C", "C", "C", "C", "C", "C", "C", "C", "C", "C", "C", "C", "C", "C", "C", "C", "C", "C", "C", "C", "C", "C", "C", "C", "C", "C", "C", "C", "C", "C", "C", "C", "C", "C", "C", "C", "C", "C", "C", "C", "C", "C", "C", "C", "C", "C", "C", "C", "C", "C", "C", "C", "C", "C", "C", "C", "C", "C", "C", "C", "C", "C", "C", "C", "C", "C", "C", "C", "C", "C", "C", "C", "C", "C", "C", "C", "C", "C", "C", "C", "C", "C", "C", "C", "C", "C", "C", "C", "C", "C", "C", "C", "C", "C", "C", "C", "C", "C", "C", "C", "C", "C", "C", "C", "C", "C", "C", "C", "Si", "Si", "Si", "Si", "Si", "Mo", "Mo", "Mo", "Mo", "Mo", "Si", "Si", "Si", "Si", "Si", "Si", "Si", "Si", "Si", "Si", "Mo", "Mo", "Mo", "Mo", "Mo", "Si", "Si", "Si", "Si", "Si", "Si", "Si", "Si", "Si", "Si", "Mo", "Mo", "Mo", "Mo", "Mo", "Si", "Si", "Si", "Si", "Si"], "cartesian_positions_angstrom": [[-4.818, -0.024, -14.968], [-0.269, -0.028, -14.955], [-7.056, 2.15, -14.921], [-9.366, -0.031, -14.916], [-2.547, 2.147, -14.895], [-4.786, 2.155, -13.757], [-0.315, 2.151, -13.721], [-9.292, 2.146, -13.573], [-7.124, -0.035, -13.569], [-2.541, -0.038, -13.487], [-4.871, -0.002, -12.442], [-0.21, -0.01, -12.437], [-9.486, -0.034, -12.373], [-6.902, 2.146, -12.37], [-2.57, 2.138, -12.185], [-8.827, 2.173, -10.501], [-7.547, -0.008, -10.501], [-5.018, 0.011, -10.542], [-0.025, 0.007, -10.539], [-10.042, -0.007, -10.536], [-6.328, 2.174, -10.54], [-2.52, -0.012, -10.48], [-3.732, 2.169, -10.514], [-1.3, 2.169, -10.514], [-0.008, 2.896, -10.089], [-5.029, 2.899, -10.092], [-6.298, 0.719, -10.06], [-10.077, -1.462, -10.059], [-8.797, 0.732, -10.048], [-7.573, 2.911, -10.047], [-1.278, 0.726, -10.036], [-3.762, 0.725, -10.034], [-2.517, 2.918, -9.976], [-0.005, 2.902, -8.496], [-5.033, 2.899, -8.5], [-6.293, 0.723, -8.487], [-10.079, -1.459, -8.485], [-8.805, 0.728, -8.473], [-7.562, -1.449, -8.473], [-1.265, 0.726, -8.467], [-3.774, 0.726, -8.468], [-2.518, 2.913, -8.441], [-10.073, 1.449, -7.982], [-7.552, 1.454, -7.973], [-5.037, 1.452, -7.978], [-0.003, 1.454, -7.977], [-6.293, -0.729, -7.984], [-8.819, -0.729, -7.972], [-2.519, 1.453, -7.954], [-1.259, 3.635, -7.962], [-3.78, 3.635, -7.966], [-7.552, 1.453, -6.425], [-10.072, 1.452, -6.43], [-11.33, -0.727, -6.427], [-5.036, 1.453, -6.428], [-8.815, -0.727, -6.424], [-2.519, 1.454, -6.415], [-6.295, -0.728, -6.431], [-1.256, 3.633, -6.42], [-3.78, 3.633, -6.422], [-10.073, 0.0, -5.91], [0.0, 0.0, -5.909], [-8.813, 2.179, -5.911], [-6.293, 2.18, -5.911], [-1.258, 2.179, -5.907], [-7.554, -0.002, -5.911], [-5.037, -0.001, -5.912], [-3.78, 2.179, -5.907], [-2.518, -0.0, -5.908], [-10.073, 0.001, -4.367], [-1.258, 2.181, -4.365], [-11.326, 2.181, -4.366], [-8.813, 2.178, -4.367], [-2.519, -0.001, -4.367], [-7.553, -0.0, -4.367], [-6.296, 2.182, -4.368], [-5.04, -0.003, -4.368], [-3.781, 2.179, -4.366], [-5.038, 2.905, -3.853], [-2.52, 2.905, -3.855], [-3.78, 0.725, -3.855], [-0.0, 2.908, -3.853], [-1.259, 0.726, -3.855], [-8.813, 0.725, -3.855], [-10.069, -1.452, -3.854], [-6.295, 0.728, -3.855], [-7.556, -1.454, -3.855], [-5.036, 2.907, -2.313], [-2.518, 2.907, -2.313], [-3.777, 0.727, -2.313], [0.0, 2.907, -2.313], [-1.259, 0.727, -2.313], [-8.812, 0.727, -2.313], [-10.071, -1.454, -2.313], [-6.294, 0.727, -2.313], [-7.553, -1.454, -2.313], [-3.777, -0.727, -1.799], [-1.259, 3.634, -1.799], [-2.518, 1.454, -1.799], [-10.071, 1.454, -1.799], [0.0, 1.454, -1.799], [-7.553, 1.454, -1.799], [-8.812, -0.727, -1.799], [-5.036, 1.454, -1.799], [-6.294, -0.727, -1.799], [-3.777, -0.727, -0.257], [-1.259, 3.634, -0.257], [-2.518, 1.454, -0.257], [-10.071, 1.454, -0.257], [0.0, 1.454, -0.257], [-7.553, 1.454, -0.257], [-8.812, -0.727, -0.257], [-5.036, 1.454, -0.257], [-6.294, -0.727, -0.257], [-2.518, 0.0, 0.257], [0.0, 4.361, 0.257], [-1.259, 2.18, 0.257], [-8.812, 2.18, 0.257], [-10.071, 0.0, 0.257], [-6.294, 2.18, 0.257], [-7.553, 0.0, 0.257], [-3.777, 2.18, 0.257], [-5.036, 0.0, 0.257], [-2.518, 0.0, 1.799], [0.0, 4.361, 1.799], [-1.259, 2.18, 1.799], [-8.812, 2.18, 1.799], [-10.071, 0.0, 1.799], [-6.294, 2.18, 1.799], [-7.553, 0.0, 1.799], [-3.777, 2.18, 1.799], [-5.036, 0.0, 1.799], [-1.259, 0.727, 2.313], [-10.071, -1.454, 2.313], [0.0, 2.907, 2.313], [-7.553, -1.454, 2.313], [-8.812, 0.727, 2.313], [-5.036, 2.907, 2.313], [-6.294, 0.727, 2.313], [-2.518, 2.907, 2.313], [-3.777, 0.727, 2.313], [-1.254, 0.727, 3.859], [-10.07, -1.455, 3.856], [0.005, 2.907, 3.857], [-7.551, -1.452, 3.853], [-8.814, 0.729, 3.854], [-5.034, 2.904, 3.854], [-6.294, 0.727, 3.854], [-2.52, 2.909, 3.858], [-3.779, 0.729, 3.858], [-8.814, -0.725, 4.368], [-6.287, -0.727, 4.368], [-7.554, 1.456, 4.362], [-10.07, 1.454, 4.376], [-11.325, -0.725, 4.379], [-2.518, 1.453, 4.371], [-5.038, 1.452, 4.375], [-1.256, 3.631, 4.372], [-3.781, 3.636, 4.377], [-8.81, -0.726, 5.911], [-6.288, -0.729, 5.91], [-7.553, 1.454, 5.901], [-3.776, -0.721, 5.93], [-2.52, 1.452, 5.919], [-1.25, 3.634, 5.92], [-10.071, 1.452, 5.925], [-11.325, -0.724, 5.931], [-5.032, 1.451, 5.925], [-7.546, -0.006, 6.387], [-8.81, 2.182, 6.414], [-1.265, 2.175, 6.416], [-6.296, 2.179, 6.414], [-2.506, -0.005, 6.419], [-3.778, 2.187, 6.432], [0.006, 0.006, 6.436], [-10.064, 0.005, 6.449], [-5.038, 0.004, 6.448], [-7.547, -0.008, 7.924], [-8.794, 2.183, 7.98], [-6.307, 2.181, 7.985], [-3.776, 2.187, 8.007], [-1.277, 2.176, 7.988], [0.005, 0.008, 8.01], [-2.497, -0.004, 7.992], [-10.061, 0.014, 8.04], [-5.039, 0.009, 8.04], [-8.762, 0.74, 8.468], [-6.328, 0.739, 8.467], [-7.551, 2.921, 8.431], [-0.034, 2.914, 8.488], [-2.527, 2.916, 8.448], [-3.742, 0.732, 8.486], [-1.246, 0.736, 8.45], [-10.048, -1.459, 8.494], [-5.054, 2.898, 8.492], [-7.619, 0.77, 10.141], [-0.61, 2.942, 10.319], [-3.188, 0.761, 10.322], [-5.245, 2.914, 10.388], [-9.906, -1.447, 10.393], [-7.578, -1.415, 11.437], [-0.832, 0.762, 11.515], [-3.0, 2.942, 11.52], [-5.355, 0.754, 11.659], [-9.825, 0.755, 11.707], [-7.585, 0.761, 12.844], [-3.075, 0.758, 12.862], [-0.764, 2.938, 12.87], [-5.306, 2.932, 12.901], [-9.854, -1.426, 12.917], [-9.844, 0.758, 14.222], [-7.582, -1.42, 14.211], [-3.041, 2.94, 14.196], [-0.794, 0.759, 14.202], [-5.321, 0.757, 14.207], [-0.791, 2.939, 15.508], [-9.848, -1.422, 15.517], [-5.315, 2.939, 15.505], [-3.048, 0.759, 15.502], [-7.579, 0.759, 15.51], [-9.849, 0.759, 16.812], [-7.58, -1.422, 16.808], [-3.048, 2.939, 16.802], [-0.786, 0.759, 16.806], [-5.316, 0.759, 16.808], [-0.784, 2.939, 18.153], [-9.846, -1.422, 18.154], [-5.318, 2.939, 18.154], [-3.05, 0.759, 18.147], [-7.579, 0.759, 18.155], [-3.051, 2.94, 19.442], [-0.782, 0.759, 19.45], [-7.577, -1.422, 19.455], [-5.321, 0.759, 19.45], [-9.846, 0.759, 19.453], [-0.784, 2.938, 20.749], [-9.852, -1.421, 20.751], [-5.325, 2.939, 20.757], [-3.045, 0.76, 20.74], [-7.571, 0.759, 20.762]]}}], "run_times": ["structure search with the learned potential PET-MAD, 5 runs (116 to 240 atoms): 513 to 1,166 s each on 16 vCPUs (AMD EPYC, Intel Xeon).", "r²SCAN relaxation in our DFT code, 2 runs (168 to 240 atoms): 144 to 667 s each on 16 vCPUs (AMD EPYC, Intel Xeon).", "r²SCAN single point in our DFT code (168 atoms): 241 s on 16 vCPUs (AMD EPYC).", "r²SCAN single point in our DFT code (240 atoms): 123 s on 16 vCPUs (AMD EPYC)."]}